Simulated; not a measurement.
{"formula": "MgMnTe2", "space_group": "R3m", "property": "magnetic ordering temperature, exchange couplings and magnons", "method": {"name": "r²SCAN linear response, with a classical Monte Carlo", "program": "The DFT code and UppASD 6.0.2", "known_error": "On insulators it came within a fifth of the measured ordering temperature for 10 of 16 in our first test, but within a quarter for only 3 of 11 in a second, where it gave 0.5 to 5 times the measured one."}, "notes": ["These values belong to the calculated collinear order, which may well not be the real one, and another order would have others.", "The spins are turned slightly, with all the electrons free to relax, and the energy is mapped on E = −Σ J e·e over pairs of unit vectors, so a positive J favours parallel spins.", "The response is on a k-mesh of 80 points, with 92 empty bands and a smearing of 0.05 eV.", "The model leaves out anisotropy, which can hold a collinear order against a small gain.", "The Curie–Weiss temperature is much rougher than an ordering temperature, and can have the wrong sign where couplings compete.", "A coupling's neighbours are the number of such pairs that an atom of its first site has, on average.", "With the same couplings, quantum spins S would have mean-field and Curie–Weiss temperatures (S + 1)/S times as large as these classical ones.", "For Cr, Mn, Fe and Ni, r²SCAN's couplings are about 1.1 to 1.7 times too strong (judging by Alaei et al., arXiv:2504.15764). Classical spins order too low, which partly hides that in the temperature.", "The values leave out spin–orbit coupling.", "The remaining notes are on the crystal's structure and ground state.", "A non-collinear magnetic order, of which none was calculated, may be lower.", "Without a U, the gap in r²SCAN+rVV10 of a compound with moments on an open d shell can be several times too narrow.", "With spin–orbit coupling a gap in r²SCAN+rVV10 is usually too narrow, so it needn't be nearer the real one than the gap without.", "r²SCAN+rVV10 can choose the wrong magnetic order, or give one to a crystal that really has none."], "caution": "Some of these results are doubtful; see the notes after them.", "structure": {"cell": {"a": 4.499, "c": 22.043}, "sites": [["Mg", "3a", 0, 0, 0], ["Mn", "3a", 0, 0, 0.4995], ["Te", "3a", 0, 0, 0.1267], ["Te", "3a", 0, 0, 0.6231]], "relaxed_in": "r²SCAN+rVV10", "starting_structure": "a calculated one from the Alexandria database"}, "values": {"neel_temperature_K": null, "mean_field_temperature_K": null, "curie_weiss_temperature_K": -268, "model_keeps_the_order": false, "magnon_bandwidth_meV": null, "mean_spins_with_what_they_induce_μB": {"Mn": 4.9}, "chief_couplings": [{"pair": "Mn–Mn", "distance_Å": 4.5, "neighbours": 6, "spins": "67% opposed", "J_meV": -11.3}, {"pair": "Mn–Mn", "distance_Å": 7.79, "neighbours": 6, "spins": "67% opposed", "J_meV": 0.17}, {"pair": "Mn–Mn", "distance_Å": 7.79, "neighbours": 6, "spins": "33% opposed", "J_meV": -0.04}, {"pair": "Mn–Mn", "distance_Å": 9.0, "neighbours": 6, "spins": "opposed", "J_meV": -0.43}, {"pair": "Mn–Mn", "distance_Å": 9.0, "neighbours": 6, "spins": "parallel", "J_meV": -0.09}]}, "ground_state": {"method": "r²SCAN+rVV10", "program": "dft", "energy_above_hull_meV_per_atom": 23, "magnetic_order": "antiferromagnetic"}, "notes_on_the_results": {"notes": ["In this calculation it is an insulator.", "All of one atom's couplings add up to: Mn +22.8 meV. In such a sum each counts as positive where it favours this order. The model fades them out between 7 and 14 Å, and each sum is of the faded ones, though the chief couplings are given whole. Pairs that the crystal's symmetry relates have different couplings in this order, which no Heisenberg model on a rigid lattice would give. One cause may be that the order strains the cell, so that the pairs' lengths differ from those listed by up to 0.04 Å. The couplings are therefore averaged, and then add up to: Mn +23.8 meV. In the model, parallel spins lie 47 meV per spin above this order, with the structure held.", "Cooled in UppASD, the model ends in a spiral or canted state, 5.6 meV per spin below this order. That gain is 32.0% of the cooled state's energy. In that state the Mn–Mn pairs at 4.50 Å that are parallel in this order have a mean cosine of −0.50, and the Mn–Mn pairs at 4.50 Å that are opposed in this order have a mean cosine of −0.50. That is for the averaged couplings. With those that were calculated, a small turn lowers this order's energy markedly, so a canted state or another order may lie lower.", "In a classical Monte Carlo (UppASD) the cooled state orders at 30 K, against 135 K in mean field. Since that state isn't the collinear order that was calculated, neither of its temperatures is given as a value. Couplings from small turns may not hold so far from the calculated order, so they suggest only that turning some spins would lower it. In one direction its order has next to no stiffness, since its layers or chains are hardly coupled or since couplings cancel, and a lone layer or chain of such spins never quite orders. So the Monte Carlo's figure is only an estimate: the temperature at which the order spreads across the finite sample that was simulated, or across one of its layers. Whether and where the real crystal orders would depend on its anisotropy and on quantum fluctuations, which are left out.", "The remaining notes are on the crystal's structure and ground state.", "In its magnetic order, a distortion strains the crystal by up to 0.4%, which is averaged out in the structure that is given."]}, "run_times": {"this_property": ["r²SCAN single point (8 atoms, 72 k-points, spin-polarised, light settings): 19 s on 4 vCPUs (Intel Xeon).", "r²SCAN single point with exchange couplings (8 atoms, 80 k-points, spin-polarised): 3.5 min on 16 vCPUs (Intel Xeon).", "UppASD, classical Heisenberg Monte Carlo temperature scan with the model's ground state (2 spins and 90 couplings per cell, supercells of some thousands of spins): 49 s on 16 vCPUs (AMD EPYC).", "Together these used 70 vCPU-minutes."]}}